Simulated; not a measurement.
{"formula": "Ca2LaPaN4", "space_group": "P2/m", "property": "electric field gradients and quadrupole couplings", "method": {"name": "r²SCAN", "program": "dft", "known_error": "In our tests on 74 crystals, 83 quadrupole couplings of various elements lay typically 10% from the measured ones, and within 25% four times in five, though small ones can be far off."}, "notes": ["The gradients are for atoms at rest. Vzz is the tensor's principal value of largest size. A coupling is the size of eQVzz/h, for the isotope's tabulated quadrupole moment Q (Stone, IAEA, INDC(NDS)-0833, 2021). A site's number counts its element's sites in the structure's order. The gradients are calculated with harder PAW data than usual, which can change the gradients at elements other than Pa by about a tenth.", "Spin–orbit coupling is left out, which can move the gradients at and beside Pa. In our tests it moved some heavy elements' by next to nothing, and Bi's in Bi₂Se₃ by over half.", "The remaining notes are on the crystal's structure and ground state.", "Few compounds of Pa have been made, so a missing competing phase is likelier than usual.", "The gap in r²SCAN is typically 20 to 30% too narrow, by our tests.", "With spin–orbit coupling a gap in r²SCAN is usually too narrow, so it needn't be nearer the real one than the gap without."], "caution": "Some of these results are doubtful; see the notes after them.", "structure": {"cell": {"a": 6.102, "b": 3.615, "c": 6.298, "beta": 110.22}, "sites": [["Ca", "1a", 0, 0, 0], ["Ca", "1f", 0, 0.5, 0.5], ["La", "1e", 0.5, 0.5, 0], ["Pa", "1g", 0.5, 0, 0.5], ["N", "2m", 0.2819, 0, 0.7235], ["N", "2n", 0.2745, 0.5, 0.274]], "relaxed_in": "r²SCAN", "starting_structure": "a calculated one from the Alexandria database"}, "values": {"sites": {"Ca1": {"Vzz_1e21_V_per_m2": 2.29, "asymmetry": 0.64, "isotope": "43Ca", "quadrupole_coupling_size_MHz": 2.26, "highest_NQR_line_MHz": 0.464}, "Ca2": {"Vzz_1e21_V_per_m2": -1.86, "asymmetry": 0.97, "isotope": "43Ca", "quadrupole_coupling_size_MHz": 1.84, "highest_NQR_line_MHz": 0.353}, "La": {"Vzz_1e21_V_per_m2": 16.8, "asymmetry": 0.91, "isotope": "139La", "quadrupole_coupling_size_MHz": 83.5, "highest_NQR_line_MHz": 16.3}, "Pa": {"Vzz_1e21_V_per_m2": 29.5, "asymmetry": 0.15, "Vzz_axis": "at 82° to its shortest bond (to N)"}, "N1": {"Vzz_1e21_V_per_m2": 1.11, "asymmetry": 0.1, "isotope": "14N", "quadrupole_coupling_size_MHz": 0.547, "highest_NQR_line_MHz": 0.424}, "N2": {"Vzz_1e21_V_per_m2": -1.22, "asymmetry": 0.97, "isotope": "14N", "quadrupole_coupling_size_MHz": 0.601, "highest_NQR_line_MHz": 0.596}}}, "ground_state": {"method": "r²SCAN", "program": "dft", "energy_above_hull_meV_per_atom": 53, "magnetic_order": "none"}, "notes_on_the_results": {"notes": ["Where the asymmetry is near 1, Vzz's sign and axis say little."]}, "run_times": {"this_property": ["r²SCAN single point with electric field gradients (8 atoms, 300 k-points, 800 eV cutoff): 1.7 min on 4 vCPUs (Intel Xeon)."]}}